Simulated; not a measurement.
{"capacitor": "A film of polar (Pca2₁) HfO₂ (111), 6 cation planes thick, at the polar bulk's lattice, between Ru(0001) electrodes, with 1/2 O added and 1/2 H added for each outermost cation at the top face", "model": "It's a periodic stack at 0 K, which starts as one domain with abrupt, coherent interfaces, though the search may move their outermost anions. One slab of the electrode joins the film's top to the next image's bottom, which shorts the capacitor. The cell's area is 44.9 Å², each plane has 4 of the film's cations, and the electrodes are strained onto it. Unless a change is named, the film starts stoichiometric, with each face ending in a whole plane of O, one for each outermost cation. Its polar axis is at about 55° to its normal. Polarisation is counted from the cubic fluorite's, with every O kept between its two planes of cations.", "method": "Plane-wave PAW DFT in VASP 6.6.1 at 520 eV, with 4 irreducible k-points, Gaussian smearing of 0.15 eV and no spin. For each face the learned potential PET-MAD proposed structures, from a basin-hopping search of the registry and the outermost atoms' places, at one orientation of the electrode. Where it found several low ones, they were ranked by three DFT steps each, in a film of 4 cation planes whose middle was held as in the bulk. The whole stack's atoms and its third cell vector were then relaxed in r²SCAN+rVV10, with PET-MAD proposing the steps. Every other method is a single point on that structure. A barrier is the distance from the Fermi level to the film's band edge, extrapolated to its outermost cations along the straight line of the electrostatic potential at its middle's atoms, whose slope is the field. In a polar (001) fluorite that line is fitted with a tail from each face, which falls to 31% a plane, so its field is the one that the middle would have without the faces' distortions. r²SCAN+rVV10's edges are those of a crystal that repeats the film's middle, on a Γ-centred mesh and without spin–orbit coupling. Each other method's edges are those, moved by its difference from r²SCAN+rVV10 in the bulk. r²SCAN+rVV10, PBEsol, LDA and RPBE, whose gaps are too small, are each self-consistent in the whole stack, as is TASK, whose gap is wider. The values with HSE06's edges keep r²SCAN+rVV10's potential and Fermi level in the stack. The polarisation is the Berry phase of the crystal that repeats the middle, and the displacement field adds the electrons' response to the film's field, by PBEsol's optical permittivity. A layer's offset is null where it lacks a fifth or more of the bulk's anions. A contact is a pair within 1.2 times the sum of its covalent radii, and isn't a bond where anions lie between two metals.", "known_errors": "These ideal interfaces miss our marks against measured ones, which are rough, oxidised and full of defects. Our 52 barriers with HSE06's edges are a mean of 0.6 eV (28%) off, counting three that we couldn't calculate as wholly wrong, and their changes between electrodes 0.47 eV (94%), with 71% of signs right. In GaN the Fermi level always came out too near the valence band, by up to 1.2 eV. In our own tests, HSE06 in the whole stack differed from its edges alone by a mean of 0.15 eV, and by up to 0.7 (25%). An electrode twice as thick moved two stacks' barriers by up to 0.07 eV (3%), and Quantum ESPRESSO matched VASP's PBEsol barriers to a mean of 0.01 eV (under 1%). The barriers' changes on switching also miss our mark. Eight are a mean of 0.7 eV (130%) from measured ones, which is worse than guessing no change. SrRuO₃'s screening length on BaTiO₃ is 2.1 and 3.4 times two measured ones. An electrode twice as thick moved two stacks' changes by 0.05 eV (14 and 10%). The four built-in voltages that we checked against measurements were a mean of 1.3 V (about 190%) off, and two had the wrong sign. These energies have no measured values to be checked against. Faces of nearly the same energy can have very different barriers, and the search can miss a lower one. Between HfO₂, Hf₀.₅Zr₀.₅O₂ and ZrO₂ on one electrode, beyond the usual shift between those films, 30% of the barriers differed by over 0.25 eV (14% of their mean), and the worst by 2.5 eV, which can reverse the change on switching. So such a difference may come from the face that was found, and not from the film or electrode.", "numerical_checks": {"polarised_upwards": "The relaxation took 8 DFT points, and left a largest force of 0.018 eV/Å. A single point with spin ended with no moment over 0.05 µB. A finer k-mesh moves PBEsol's barriers by up to 0.006 eV (0.1% of its gap), and the voltage across the film from 0.182 to 0.189 V (by 4%).", "polarised_downwards": "The relaxation took 5 DFT points, and left a largest force of 0.022 eV/Å. A single point with spin ended with no moment over 0.05 µB. A finer k-mesh moves PBEsol's barriers by up to 0.011 eV (0.3% of its gap), and the voltage across the film from 0.174 to 0.174 V (by 0%)."}, "the_film's_bulk": {"lattice": "stress-free", "atoms_in_its_cell": 12, "that_cell's_r²SCAN+rVV10_edges_A": [5.221, 5.012, 5.035], "angles_deg": [90.0, 90.0, 90.0], "gaps_eV": {"r²SCAN+rVV10": 4.95, "PBEsol": 4.36, "LDA": 4.28, "RPBE": 4.54, "TASK": 5.82, "HSE06": 6.12}, "the_polar_phase's_r²SCAN+rVV10_polarisation_across_the_film_uC_per_cm2": 32.0, "its_PBEsol_optical_permittivity": 5.09}, "the_electrodes": {"crystal": "hcp Ru", "face": "Ru(0001)", "r²SCAN+rVV10_bulk_a_b_c_A": [2.699, 2.699, 4.255], "principal_strains_to_fit_the_film_percent": [2.1, -0.5], "atomic_planes": 6, "atoms_in_its_first_plane": {"Ru": 7}}, "on_switching": {"about": "Each polarity has its own lowest interfaces, so these include any change in their bonding or registry, which a real electrode may not follow. The effective screening length is ε₀ times the barrier's change over the displacement field's, and is negative where that bonding outweighs the imperfect screening.", "the_bottom_electrode": {"electron_barrier_with_the_polarisation_pointing_away_less_towards_it_eV": {"r²SCAN+rVV10": -0.19, "PBEsol": -0.17, "LDA": -0.16, "RPBE": -0.17, "TASK": -0.21, "the_methods_agree_in_sign": "yes", "PBEsol_on_a_finer_k-mesh": -0.16}, "r²SCAN+rVV10_effective_screening_length_A": -0.026}, "the_top_electrode": {"electron_barrier_with_the_polarisation_pointing_away_less_towards_it_eV": {"r²SCAN+rVV10": 0.17, "PBEsol": 0.16, "LDA": 0.16, "RPBE": 0.16, "TASK": 0.18, "the_methods_agree_in_sign": "yes", "PBEsol_on_a_finer_k-mesh": 0.14}, "r²SCAN+rVV10_effective_screening_length_A": 0.023}, "built-in_voltage_as_the_top's_electron_barrier_less_the_bottom's_interpolated_to_no_displacement_field_V": {"r²SCAN+rVV10": 0.22, "PBEsol": 0.18, "LDA": 0.17, "RPBE": 0.2, "TASK": 0.27, "the_methods_agree_in_sign": "yes"}, "mean_of_the_two_electron_barriers_upwards_less_downwards_eV": {"r²SCAN+rVV10": -0.18, "PBEsol": -0.16, "LDA": -0.16, "RPBE": -0.16, "TASK": -0.19, "the_methods_agree_in_sign": "yes"}, "energy_polarised_upwards_less_downwards_J_per_m2": {"r²SCAN+rVV10": -0.27, "PBEsol": -0.24, "LDA": -0.31, "RPBE": -0.05, "the_methods_agree_in_sign": "yes", "PBEsol_on_a_finer_k-mesh": -0.25}, "r²SCAN+rVV10_voltage_on_the_top_electrode_that_would_make_both_equally_stable_to_first_order_V": 0.42}, "what_the_change_does": {"about": "These are against the same capacitor with no change. The changed face was searched afresh, so they include any change in its reconstruction or registry, which can outweigh a small change's own effect. The O comes from O₂ and the H comes from H₂ at 0 K, with no zero-point energy or correction of the molecule's binding.", "without_the_change": "It stays polar, with 108% of the bulk's polarisation across its middle.", "polarised_upwards": {"outcome": "It stays polar, with 110% of the bulk's polarisation across its middle.", "shift_of_the_top's_electron_barrier_eV": {"r²SCAN+rVV10": 0.07, "PBEsol": 0.05, "LDA": 0.03, "RPBE": 0.06, "TASK": 0.12, "the_methods_agree_in_sign": "too close to tell"}, "energy_of_the_change_eV_for_each_OH_added": {"r²SCAN+rVV10": -3.28, "PBEsol": -3.09, "LDA": -3.69, "RPBE": -2.21, "the_methods_agree_in_sign": "yes", "PBEsol_on_a_finer_k-mesh": -3.09}}, "polarised_downwards": {"outcome": "It stays polar, with 92% of the bulk's polarisation across its middle.", "shift_of_the_top's_electron_barrier_eV": {"r²SCAN+rVV10": 0.44, "PBEsol": 0.39, "LDA": 0.37, "RPBE": 0.4, "TASK": 0.52, "the_methods_agree_in_sign": "yes"}, "energy_of_the_change_eV_for_each_OH_added": {"r²SCAN+rVV10": -2.89, "PBEsol": -2.74, "LDA": -3.25, "RPBE": -2.14, "the_methods_agree_in_sign": "yes", "PBEsol_on_a_finer_k-mesh": -2.74}}}, "polarised_upwards": {"outcome": "It stays polar, with 110% of the bulk's polarisation across its middle.", "between_the_outermost_cation_planes_A": 14.68, "barriers_at_the_bottom_and_top_eV": {"HSE06's edges on r²SCAN+rVV10's line-up": {"for_electrons": [2.58, 2.81], "for_holes": [3.56, 3.33]}, "r²SCAN+rVV10": {"for_electrons": [2.16, 2.39], "for_holes": [2.81, 2.58]}, "PBEsol": {"for_electrons": [1.87, 2.05], "for_holes": [2.52, 2.34]}, "LDA": {"for_electrons": [1.79, 1.96], "for_holes": [2.52, 2.34]}, "RPBE": {"for_electrons": [2.0, 2.2], "for_holes": [2.57, 2.37]}, "TASK": {"for_electrons": [2.66, 2.95], "for_holes": [3.18, 2.89]}, "PBEsol_on_a_finer_k-mesh": {"for_electrons": [1.87, 2.06], "for_holes": [2.52, 2.33]}}, "upward_field_in_the_film_MV_per_cm": {"r²SCAN+rVV10": 1.6, "PBEsol": 1.2, "LDA": 1.2, "RPBE": 1.4, "TASK": 2.0}, "r²SCAN+rVV10_in_the_middle": {"upward_polarisation_of_its_structure_at_no_field_uC_per_cm2": 35.3, "upward_displacement_field_uC_per_cm2": 36.0, "strain_across_the_film_percent": 0.0}, "r²SCAN+rVV10_cation_planes_from_the_bottom": {"height_A": [0.0, 2.95, 5.88, 8.82, 11.75, 14.68], "cations'_offset_above_their_layer's_anions_A": [0.16, 0.19, 0.18, 0.18, 0.18, 0.2], "that_offset_in_the_bulk_A": [0.17, 0.17, 0.17, 0.17, 0.17, 0.17], "states_at_the_Fermi_level_per_eV_and_cation": [0.092, 0.0048, 0.00023, 0.00011, 0.0018, 0.044], "cations'_mean_Bader_charge_e": [2.57, 2.66, 2.66, 2.66, 2.66, 2.61]}, "r²SCAN+rVV10_interfaces": {"bottom": {"outermost_cations_to_the_electrode's_first_plane_A": 2.9, "that_plane's_buckling_A": 0.15, "outermost_non-metals'_heights_beyond_those_cations_A": {"O": [0.72, 0.78, 0.85, 0.98]}, "contacts_from_the_film_to_the_electrode": [{"pair": "O–Ru", "per_nm2": 11.1, "shortest_and_mean_A": [1.98, 2.2]}, {"pair": "Hf–Ru", "per_nm2": 33.4, "shortest_and_mean_A": [2.98, 3.44]}], "Bader_charge_of_the_electrode's_nearer_half_e_per_nm2": 1.29, "outermost_non-metals'_mean_Bader_charges_e": {"O": -1.24}, "search": "Of 192 structures relaxed on PET-MAD, no other was distinct and low enough to try in DFT."}, "top": {"outermost_cations_to_the_electrode's_first_plane_A": 3.07, "that_plane's_buckling_A": 0.21, "outermost_non-metals'_heights_beyond_those_cations_A": {"H": [1.48, 2.21], "O": [-0.31, 0.65, 0.87, 0.94, 1.54, 2.01]}, "contacts_from_the_film_to_the_electrode": [{"pair": "H–Ru", "per_nm2": 8.9, "shortest_and_mean_A": [1.69, 1.8]}, {"pair": "O–Ru", "per_nm2": 20.1, "shortest_and_mean_A": [1.96, 2.16]}, {"pair": "Hf–Ru", "per_nm2": 29.0, "shortest_and_mean_A": [2.97, 3.52]}], "Bader_charge_of_the_electrode's_nearer_half_e_per_nm2": 4.4, "outermost_non-metals'_mean_Bader_charges_e": {"H": -0.31, "O": -1.2}, "search": "PET-MAD relaxed 192 structures, and DFT tried 4. In J/m² over the chosen one they had 0.01, 0.00, 0.01, 0.03 in r²SCAN+rVV10, roughly, and -0.04, 0.00, 0.03, 0.03 on PET-MAD."}}, "r²SCAN+rVV10_structure": {"formula": "O50Hf24H2Ru42", "cell_A": [[-3.471, 6.199, 0.0], [-7.237, 0.0, 0.0], [-2.467, -0.339, 31.119]], "only_these_atoms_are_printed": "those from 0.7 Å inside the outermost cations' planes to 3.7 Å outside", "atoms_x_y_z_A": "Ru -5.80 2.93 -2.96; Ru -7.83 4.68 -2.95; Ru -3.79 1.14 -2.94; Ru -6.31 0.36 -2.92; Ru -1.19 1.99 -2.90; Ru -3.27 3.81 -2.85; Ru -5.31 5.56 -2.81; O -7.82 4.45 -0.98; O -1.09 1.61 -0.85; O -5.61 1.08 -0.78; O -3.30 4.16 -0.72; O -5.47 5.30 -0.39; Hf -3.53 6.16 -0.11; Hf -5.17 3.17 -0.06; Hf -7.33 6.18 -0.02; Hf -8.92 3.21 0.19; O -3.51 1.98 0.52; O -5.04 5.46 14.08; O -8.61 3.49 14.38; Hf -6.73 4.27 14.56; Hf -3.25 4.29 14.59; Hf -1.04 1.31 14.66; Hf -4.83 1.33 14.92; O -6.64 0.14 15.33; O -4.98 3.38 15.55; O -2.80 1.54 15.62; H -7.24 2.52 16.17; O -7.56 5.30 16.22; O -3.00 4.22 16.69; H -5.11 6.01 16.89; Ru -3.50 5.96 17.63; Ru -4.33 3.10 17.68; Ru -2.20 1.47 17.72; Ru -4.72 0.59 17.79; Ru -6.80 2.31 17.79; Ru -8.63 4.10 17.81; Ru -6.26 4.99 17.84"}}, "polarised_downwards": {"outcome": "It stays polar, with 92% of the bulk's polarisation across its middle.", "between_the_outermost_cation_planes_A": 14.67, "barriers_at_the_bottom_and_top_eV": {"HSE06's edges on r²SCAN+rVV10's line-up": {"for_electrons": [2.78, 2.98], "for_holes": [3.32, 3.12]}, "r²SCAN+rVV10": {"for_electrons": [2.35, 2.56], "for_holes": [2.58, 2.37]}, "PBEsol": {"for_electrons": [2.04, 2.21], "for_holes": [2.31, 2.13]}, "LDA": {"for_electrons": [1.95, 2.12], "for_holes": [2.31, 2.14]}, "RPBE": {"for_electrons": [2.17, 2.36], "for_holes": [2.36, 2.16]}, "TASK": {"for_electrons": [2.87, 3.13], "for_holes": [2.93, 2.67]}, "PBEsol_on_a_finer_k-mesh": {"for_electrons": [2.03, 2.2], "for_holes": [2.32, 2.15]}}, "upward_field_in_the_film_MV_per_cm": {"r²SCAN+rVV10": 1.4, "PBEsol": 1.2, "LDA": 1.2, "RPBE": 1.3, "TASK": 1.8}, "r²SCAN+rVV10_in_the_middle": {"upward_polarisation_of_its_structure_at_no_field_uC_per_cm2": -29.4, "upward_displacement_field_uC_per_cm2": -28.8, "strain_across_the_film_percent": 0.0}, "r²SCAN+rVV10_cation_planes_from_the_bottom": {"height_A": [0.0, 2.92, 5.86, 8.8, 11.74, 14.67], "cations'_offset_above_their_layer's_anions_A": [-0.21, -0.16, -0.16, -0.16, -0.15, -0.16], "that_offset_in_the_bulk_A": [-0.17, -0.17, -0.17, -0.17, -0.17, -0.17], "states_at_the_Fermi_level_per_eV_and_cation": [0.12, 0.0053, 0.00029, 5.9e-05, 0.00077, 0.016], "nearest_phase_of_each_layer": ["polar downwards, but distorted", "polar downwards", "polar downwards", "polar downwards", "polar downwards", null], "cations'_mean_Bader_charge_e": [2.52, 2.66, 2.66, 2.66, 2.66, 2.64]}, "r²SCAN+rVV10_interfaces": {"bottom": {"outermost_cations_to_the_electrode's_first_plane_A": 2.82, "that_plane's_buckling_A": 0.16, "outermost_non-metals'_heights_beyond_those_cations_A": {"O": [-0.21, 0.64, 0.75, 0.8]}, "contacts_from_the_film_to_the_electrode": [{"pair": "O–Ru", "per_nm2": 6.7, "shortest_and_mean_A": [2.05, 2.1]}, {"pair": "Hf–Ru", "per_nm2": 31.2, "shortest_and_mean_A": [2.98, 3.36]}], "Bader_charge_of_the_electrode's_nearer_half_e_per_nm2": -0.67, "outermost_non-metals'_mean_Bader_charges_e": {"O": -1.27}, "search": "PET-MAD relaxed 192 structures, and DFT tried 4. In J/m² over the chosen one they had 0.00, 0.03, 0.13, 0.07 in r²SCAN+rVV10, roughly, and 0.00, 0.01, 0.10, 0.20 on PET-MAD."}, "top": {"outermost_cations_to_the_electrode's_first_plane_A": 3.41, "that_plane's_buckling_A": 0.27, "outermost_non-metals'_heights_beyond_those_cations_A": {"H": [1.37, 2.39], "O": [0.44, 0.61, 1.04, 1.44, 1.85, 2.14]}, "contacts_from_the_film_to_the_electrode": [{"pair": "H–Ru", "per_nm2": 6.7, "shortest_and_mean_A": [1.81, 1.86]}, {"pair": "O–Ru", "per_nm2": 15.6, "shortest_and_mean_A": [2.0, 2.13]}, {"pair": "Hf–Ru", "per_nm2": 20.1, "shortest_and_mean_A": [3.46, 3.72]}], "bonds_between_non-metals": [{"pair": "O–H", "per_nm2": 2.2, "shortest_and_mean_A": [1.0, 1.0]}], "Bader_charge_of_the_electrode's_nearer_half_e_per_nm2": 4.79, "outermost_non-metals'_mean_Bader_charges_e": {"H": 0.16, "O": -1.21}, "search": "PET-MAD relaxed 192 structures, and DFT tried 4. In J/m² over the chosen one they had 0.00, 0.05, 0.03, 0.08 in r²SCAN+rVV10, roughly, and 0.00, 0.02, 0.06, 0.07 on PET-MAD."}}, "r²SCAN+rVV10_structure": {"formula": "O50Hf24H2Ru42", "cell_A": [[-3.471, 6.199, 0.0], [-7.237, 0.0, 0.0], [2.185, -2.03, 31.368]], "only_these_atoms_are_printed": "those from 0.7 Å inside the outermost cations' planes to 3.7 Å outside", "atoms_x_y_z_A": "Ru -8.17 2.20 -2.88; Ru -6.10 0.44 -2.86; Ru -2.91 3.94 -2.84; Ru -5.51 3.03 -2.83; Ru -3.47 1.33 -2.81; Ru -7.62 4.87 -2.78; Ru -4.84 5.82 -2.72; O -5.74 2.81 -0.80; O -7.79 4.60 -0.75; O -4.21 6.08 -0.64; Hf -5.87 4.83 -0.09; Hf -9.68 4.89 -0.06; Hf -7.50 1.91 0.03; Hf -4.03 1.95 0.12; O -2.13 2.70 0.21; O -5.73 0.70 0.55; O -7.37 4.23 14.09; Hf -1.81 2.91 14.51; Hf -5.60 3.03 14.65; Hf -6.87 6.19 14.75; Hf -7.23 0.07 14.78; O -5.20 0.89 14.84; O -5.07 5.00 15.11; O -7.37 2.03 15.29; O -9.66 4.61 15.71; H -8.76 4.91 16.05; O -2.73 1.66 16.11; O -7.30 5.13 16.52; O -5.33 2.85 16.82; H -0.25 0.44 17.06; Ru -3.70 2.51 17.95; Ru -5.89 4.39 18.03; Ru -1.79 0.85 18.05; Ru -3.18 5.24 18.07; Ru -6.43 1.64 18.09; Ru -8.45 3.48 18.18; Ru -7.82 6.05 18.22"}}, "run_times": ["r²SCAN+rVV10 relaxation of the film's bulk crystal in VASP (12 atoms): 676 s on 32 vCPUs (AMD EPYC).", "r²SCAN+rVV10, PBEsol, LDA, RPBE, TASK band edges of the film's bulk crystal in VASP (12 atoms): 71 s on 32 vCPUs (AMD EPYC).", "HSE06 band edges of the film's bulk crystal in VASP (12 atoms): 1,942 s on 32 vCPUs (AMD EPYC).", "r²SCAN+rVV10 Berry phases and PBEsol optical permittivity of the film's bulk crystal in VASP (12 atoms): 841 s on 32 vCPUs (AMD EPYC).", "r²SCAN+rVV10 relaxation of an electrode's bulk crystal in VASP (2 atoms): 217 s on 16 vCPUs (AMD EPYC).", "r²SCAN+rVV10 relaxation and single points of a molecule in VASP, 2 runs (2 atoms): 117 to 313 s each on 16 vCPUs (AMD EPYC).", "search for an interface's structure with the learned potential PET-MAD, 4 runs (78 to 82 atoms): 423 to 494 s each on 32 vCPUs (AMD EPYC).", "first relaxation of a capacitor with the learned potential PET-MAD, 15 runs (90 to 118 atoms): 12 to 26 s each on 8 vCPUs (AMD EPYC, Intel Xeon).", "r²SCAN+rVV10 relaxation of a capacitor in VASP, with steps from PET-MAD, 16 runs (90 to 118 atoms): 1,089 to 5,050 s each on 32 vCPUs (AMD EPYC, Intel Xeon).", "r²SCAN+rVV10 single point of a capacitor in VASP, with Bader charges by critic2, 3 runs (114 to 118 atoms): 735 to 1,010 s each on 32 vCPUs (AMD EPYC, Intel Xeon).", "PBEsol, LDA, RPBE single points of a capacitor in VASP, 3 runs (114 to 118 atoms): 890 to 1,270 s each on 32 vCPUs (AMD EPYC, Intel Xeon).", "PBEsol single point of a capacitor in VASP, 3 runs (114 to 118 atoms): 594 to 1,226 s each on 32 vCPUs (AMD EPYC, Intel Xeon).", "r²SCAN+rVV10 single point of a capacitor with spin in VASP, 3 runs (114 to 118 atoms): 2,183 to 2,853 s each on 32 vCPUs (AMD EPYC, Intel Xeon).", "TASK single point of a capacitor in VASP, 3 runs (114 to 118 atoms): 957 to 1,411 s each on 32 vCPUs (AMD EPYC, Intel Xeon).", "r²SCAN+rVV10 band edges and Berry phase of a crystal that repeats the film's middle in VASP, 3 runs (12 atoms): 69 to 102 s each on 32 vCPUs (AMD EPYC, Intel Xeon)."]}